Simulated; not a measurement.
{"material": "Hf0.25Zr0.75O2 with Ga on 6.25% of the cation sites and compensating vacancies on 1.56% of the O sites, stress-free", "series": ["Fluorite oxides with 2 Ga on cation sites and 1 anion vacancy, in a cell of 32 formula units, stress-free: the host changes", "Hf0.25Zr0.75O2 with 2 X on cation sites and 1 anion vacancy, in a cell of 32 formula units, stress-free: the element X changes", "Hf0.25Zr0.75O2 with 2n Ga on cation sites and n anion vacancies, in a cell of 32 formula units, stress-free: the number n changes"], "method": "Plane-wave PAW DFT in our DFT code, with static nuclei, in a neutral periodic cell of 32 formula units, Zr23Hf7Ga2O63. Structures were searched with the learned potential PET-MAD, which also proposed the steps, and relaxed on r²SCAN+rVV10's forces at the k-point (¼, ¼, ¼). Values in r²SCAN, PBEsol and LDA are each relaxed again in that functional, on its own lattice, and HSE06's are single points on the r²SCAN+rVV10 structures. Energies, gaps and charges are taken on four k-points that include Γ, after a search for lower electronic states, which also tries spin in the main method, and in the others if the gap is narrow. A gap is between the last filled and the first empty level there, a defect's included. The smooth cutoff is centred at 570 eV, or 510 eV in HSE06. The cell's edges are free and its angles held. The polar phase's long axis is a, its polar and spacer layers alternate along b, and its polar axis is c. Space groups are those of the pure oxides. The starting state was tested for a plateau by relaxing its atoms further, towards 0.001 eV/Å, and then its cell if they moved, and any fall of over 0.5 meV per formula unit was kept. The reversed states and any minimum on a route weren't tested so. The cations are in one fixed quasi-random arrangement. Coordinations are Hoppe's effective ones, with their weighted bond lengths. The dopants' and vacancies' sites aren't searched again in the reversed state, so it can differ in energy. Uniform reversal is a climbing elastic band on which the rows of anions along c are held in step, as is the ions' net shift along a and b. The atoms are otherwise free. A barrier is its top over the starting state. That top wasn't tested for a second unstable direction, so a lower way may lie beside it. The polarisation is half the charge that a reversal moves along c, by Berry phases. Those phases, and the images' and the reversed state's energies, are at (¼, ¼, ¼). The steepest slope is the field along c at which the band's own path would run downhill throughout. Nothing is relaxed in a field, so it only estimates the intrinsic coercive field. Real films switch by nuclei and moving walls, at lower fields. The free path holds no atoms, and its barrier depends on the cell's size. It was searched with PET-MAD, on which its way between the saddles rests. The other methods have only the saddle that is highest in the main one.", "known_errors": ["The checks against measurements give mean differences, for r²SCAN+rVV10 unless another method is named. Our marks were set beforehand. A value's is in brackets, and changes between compositions or stresses have to be within 50% of their size, with 80% going the right way.", "The polarisation by the tetragonal route, against spontaneous ones inferred from Y-doped HfO2 films: 12% off on 3 values (mark 20%). This met our marks.", "That polarisation, against √3 times the remanent one of (111) HfO2 films with Ce, Y or Zr: 2.1 times as large on 5 values (mark 20%); the changes are 46% off; 2 of 2 go the right way. This missed our marks. A remanent value counts only the part of a film that is polar and switches.", "The steepest slope of a uniform reversal's energy against its polarisation, on the route where it's least, against the coercive fields along c of (111) HfO2 films with Ce, Y or Zr: 7.7 times as large on 5 values (mark 50%). This missed our marks. Films switch by nuclei and moving walls.", "Barriers have no measured values. Other dopants weren't checked, nor the effects of vacancies or strain.", "VASP's r²SCAN+rVV10 differs by 4% on 22 barriers (of 74 meV per formula unit on average).", "In undoped crystals, on 24 barriers (of 106 meV per formula unit on average), the differences from the RPA are 5% for r²SCAN+rVV10, 7% for r²SCAN, 5% for PBEsol, 9% for LDA and 12% for HSE06.", "The free path is searched twice, the second time harder, and the lower sound one is kept. ", "Our DFT code warns that the Berry phases' mesh is coarse, but 2×2×4 k-points changed 15 polarisations by 0.3% at most.", "Another quasi-random arrangement of the dopants changed 48 uniform barriers by 11% on average, and 37 meV per formula unit at most."], "starting_state": {"r²SCAN+rVV10": {"a_b_c_A": [5.252, 5.04, 5.07], "volume_per_cation_site_A3": 33.55, "by_element": {"Ga": {"coordination": 4.9, "bond_A": 1.958, "bader_charge_e": 2.01}, "Zr": {"coordination": 6.5, "bond_A": 2.138, "bader_charge_e": 2.69}, "Hf": {"coordination": 6.6, "bond_A": 2.127, "bader_charge_e": 2.73}, "O": {"coordination": 3.3, "bond_A": 2.124, "bader_charge_e": -1.35}}, "mean_anion_shifts_from_fluorite_A": {"tetragonal_along_a": 0.351, "polar_along_c": 0.24, "antipolar_along_c": 0.24}}, "gap_eV": {"r²SCAN+rVV10": 4.02, "HSE06": 5.14}}, "uniform_reversal": {"by the tetragonal structure": {"motion": "The threefold oxygens go back through their fluorite sites, and the same layers end polar.", "no_band_to_a_reversed_state": "In r²SCAN+rVV10 the reversed state relaxed to a structure nearer to the tetragonal phase. It ended 0.14 Å rms from the pure tetragonal phase, with 0 atoms over 0.7 Å from its sites, and 7% of the way to the antipolar phase.", "barrier_to_the_tetragonal_phase_meV_per_formula_unit": {"r²SCAN+rVV10": 16.1, "HSE06": 16.4}, "r²SCAN+rVV10": {"tetragonal_minimum": "yes", "anions'_mean_travel_against_the_cations_A": 0.22, "effective_charge_of_an_anion_over_that_travel_e": -1.97, "images": {"charge_switched_uC_per_cm2": [0.0, 5.9, 11.9, 17.7, 22.1, 31.4, 40.8], "energy_meV_per_formula_unit": [0.0, 3.2, 9.7, 15.0, 16.2, 10.5, 5.6], "largest_force_left_eV_per_A": 0.03}}, "top": {"r²SCAN+rVV10": {"a_b_c_A": [5.221, 5.062, 5.073], "volume_per_cation_site_A3": 33.52, "by_element": {"Ga": {"coordination": 4.1, "bond_A": 1.898, "bader_charge_e": 1.99}, "Zr": {"coordination": 6.3, "bond_A": 2.134, "bader_charge_e": 2.69}, "Hf": {"coordination": 6.3, "bond_A": 2.119, "bader_charge_e": 2.73}, "O": {"coordination": 3.1, "bond_A": 2.115, "bader_charge_e": -1.35}}, "mean_anion_shifts_from_fluorite_A": {"tetragonal_along_a": 0.308, "polar_along_c": 0.115, "antipolar_along_c": 0.093}}, "gap_eV": {"r²SCAN+rVV10": 4.24, "HSE06": 5.37}}}, "with the layers changing roles": {"motion": "The spacer layers turn polar as the polar ones turn into spacers. Halfway is the Pbcn structure, or the tetragonal one where the antipolar shift vanishes.", "barrier_meV_per_formula_unit": {"r²SCAN+rVV10": 35.3, "r²SCAN": 33.1, "PBEsol": 35.3, "LDA": 36.6, "HSE06": 32.9}, "polarisation_uC_per_cm2": {"r²SCAN+rVV10": 43.9, "r²SCAN": 41.7, "PBEsol": 45.2, "LDA": 47.1}, "steepest_slope_as_a_field_there_and_back_MV_per_cm": {"r²SCAN+rVV10": [6.3, 4.6], "r²SCAN": [6.1, 4.0], "PBEsol": [6.2, 4.7], "LDA": [7.8, 4.6]}, "reversed_state's_energy_meV_per_formula_unit": {"r²SCAN+rVV10": 22.8, "r²SCAN": 21.6, "PBEsol": 22.0, "LDA": 25.4}, "antipolar_shift_near_halfway_A": {"r²SCAN+rVV10": 0.02, "r²SCAN": 0.02, "PBEsol": 0.02, "LDA": 0.02}, "r²SCAN+rVV10": {"anions'_mean_travel_against_the_cations_A": 0.476, "effective_charge_of_an_anion_over_that_travel_e": -1.96, "images": {"charge_switched_uC_per_cm2": [0.0, 5.4, 10.8, 15.5, 21.2, 26.8, 33.7, 45.1, 53.1, 60.1, 68.0, 72.0, 77.6, 82.7, 87.8], "energy_meV_per_formula_unit": [0.0, 2.6, 8.1, 14.2, 19.0, 19.7, 16.6, 16.0, 23.6, 31.2, 35.4, 34.5, 30.2, 25.4, 22.8], "largest_force_left_eV_per_A": 0.07}}, "top": {"r²SCAN+rVV10": {"a_b_c_A": [5.247, 5.062, 5.071], "volume_per_cation_site_A3": 33.67, "by_element": {"Ga": {"coordination": 4.6, "bond_A": 1.943, "bader_charge_e": 2.0}, "Zr": {"coordination": 6.2, "bond_A": 2.128, "bader_charge_e": 2.69}, "Hf": {"coordination": 6.3, "bond_A": 2.12, "bader_charge_e": 2.73}, "O": {"coordination": 3.1, "bond_A": 2.114, "bader_charge_e": -1.35}}, "mean_anion_shifts_from_fluorite_A": {"tetragonal_along_a": 0.324, "polar_along_c": -0.121, "antipolar_along_c": 0.127}}, "gap_eV": {"r²SCAN+rVV10": 4.13, "HSE06": 5.24}}}, "across the cation planes": {"motion": "The threefold oxygens go on through a plane of cations, by the Pbcm structure. That moves charge the opposite way to the other two routes.", "barrier_meV_per_formula_unit": {"r²SCAN+rVV10": 130.4, "r²SCAN": 143.7, "PBEsol": 132.0, "LDA": 127.9, "HSE06": 162.4}, "polarisation_uC_per_cm2": {"r²SCAN+rVV10": 71.8, "r²SCAN": 73.2, "PBEsol": 70.8, "LDA": 71.2}, "steepest_slope_as_a_field_there_and_back_MV_per_cm": {"r²SCAN+rVV10": [15.4, 13.5], "r²SCAN": [16.2, 14.2], "PBEsol": [15.5, 13.9], "LDA": [16.2, 14.6]}, "reversed_state's_energy_meV_per_formula_unit": {"r²SCAN+rVV10": 8.2, "r²SCAN": 7.8, "PBEsol": 6.9, "LDA": 7.8}, "r²SCAN+rVV10": {"anions'_mean_travel_against_the_cations_A": 0.759, "effective_charge_of_an_anion_over_that_travel_e": -2.01, "images": {"charge_switched_uC_per_cm2": [0.0, 8.1, 18.7, 33.4, 52.3, 74.7, 93.2, 110.0, 124.4, 135.6, 143.6], "energy_meV_per_formula_unit": [0.0, 7.6, 36.7, 77.3, 111.8, 130.3, 115.7, 82.7, 44.8, 16.4, 8.2], "largest_force_left_eV_per_A": 0.04}}, "top": {"r²SCAN+rVV10": {"a_b_c_A": [5.263, 4.973, 5.0], "volume_per_cation_site_A3": 32.71, "by_element": {"Ga": {"coordination": 5.1, "bond_A": 1.979, "bader_charge_e": 1.99}, "Zr": {"coordination": 6.2, "bond_A": 2.13, "bader_charge_e": 2.67}, "Hf": {"coordination": 6.1, "bond_A": 2.111, "bader_charge_e": 2.71}, "O": {"coordination": 3.1, "bond_A": 2.102, "bader_charge_e": -1.34}}, "mean_anion_shifts_from_fluorite_A": {"tetragonal_along_a": 0.367, "polar_along_c": 0.627, "antipolar_along_c": 0.626}}, "gap_eV": {"r²SCAN+rVV10": 3.85, "HSE06": 4.96}}}}, "easiest_uniform_route": {"r²SCAN+rVV10": "with the layers changing roles", "r²SCAN": "with the layers changing roles", "PBEsol": "with the layers changing roles", "LDA": "with the layers changing roles", "HSE06": "with the layers changing roles"}, "lowest_free_path_found": {"search": "PET-MAD relaxed 8 paths, towards 2 reversed states. The one that was kept, by its r²SCAN+rVV10 top, began as the route with the layers changing roles, taken as a moving front. It has 2 high summits in PET-MAD, of which r²SCAN+rVV10 refined 1.", "barrier_meV_per_formula_unit": {"r²SCAN+rVV10": 27.3, "r²SCAN": 25.1, "PBEsol": 26.8, "LDA": 29.1, "HSE06": 23.8}, "r²SCAN+rVV10": {"barrier_eV_per_cell": 0.87, "barrier_over_the_lowest_uniform_one": 0.77, "rows_of_oxygen_at_the_top": {"under a fifth of the way": 0, "on their way": 6, "over four fifths of the way": 10}}, "top": {"r²SCAN+rVV10": {"a_b_c_A": [5.257, 5.053, 5.076], "volume_per_cation_site_A3": 33.71, "by_element": {"Ga": {"coordination": 4.5, "bond_A": 1.929, "bader_charge_e": 2.0}, "Zr": {"coordination": 6.3, "bond_A": 2.131, "bader_charge_e": 2.69}, "Hf": {"coordination": 6.4, "bond_A": 2.124, "bader_charge_e": 2.73}, "O": {"coordination": 3.2, "bond_A": 2.117, "bader_charge_e": -1.35}}, "mean_anion_shifts_from_fluorite_A": {"tetragonal_along_a": 0.342, "polar_along_c": -0.165, "antipolar_along_c": 0.177}}, "gap_eV": {"r²SCAN+rVV10": 4.04, "HSE06": 5.14}}}, "changes": {"from": "Hf0.25Zr0.75O2, stress-free", "the barrier to uniform reversal with the layers changing roles, in meV per formula unit": "Not compared, as the two cases' bands pass by different structures halfway.", "the barrier to uniform reversal across the cation planes, in meV per formula unit": {"r²SCAN+rVV10": -8.2, "r²SCAN": -8.3, "PBEsol": -11.6, "LDA": -11.6, "HSE06": -10.2, "methods_agree_on_the_sign": "yes"}, "the barrier on the lowest free path found, in meV per formula unit": {"r²SCAN+rVV10": -23.8, "r²SCAN": -25.0, "PBEsol": -22.5, "LDA": -16.6, "HSE06": -25.6, "methods_agree_on_the_sign": "yes", "note": "The two paths lead to different reversed states, by different routes, which the methods can rank differently. The two paths differ in kind, as only one has its rows in step at its top."}, "the polarisation that reverses across the cation planes, in μC/cm²": {"r²SCAN+rVV10": 4.9, "r²SCAN": 5.0, "PBEsol": 4.2, "LDA": 4.8, "methods_agree_on_the_sign": "yes"}}, "r²SCAN+rVV10_structure_at_the_top_with_the_layers_changing_roles": {"cell_A": [[10.494, 0.0, 0.0], [0.0, 10.125, 0.0], [0.0, 0.0, 10.141]], "fractional_positions": {"Ga": "0.0015 0.0040 0.0131; 0.2329 0.5049 0.2730", "Zr": "0.0105 0.9950 0.5295; 0.9968 0.2436 0.2620; 0.0075 0.4998 0.0231; 0.0128 0.4961 0.5179; 0.9957 0.7574 0.2658; 0.9771 0.7544 0.7699; 0.2413 0.0069 0.2704; 0.2581 0.0185 0.7542; 0.2578 0.2712 0.0378; 0.2616 0.2636 0.5188; 0.2407 0.4988 0.7723; 0.2594 0.7489 0.0302; 0.5013 0.9971 0.0284; 0.5077 0.9921 0.5246; 0.5136 0.4948 0.5251; 0.4963 0.7478 0.2743; 0.4830 0.7557 0.7771; 0.7443 0.9959 0.2747; 0.7623 0.2500 0.5266; 0.7512 0.4937 0.2749; 0.7375 0.4903 0.7770; 0.7547 0.7555 0.0273; 0.7587 0.7504 0.5214", "Hf": "0.9902 0.2515 0.7783; 0.2628 0.7417 0.5087; 0.4979 0.2523 0.2786; 0.4858 0.2603 0.7848; 0.5105 0.4962 0.0323; 0.7350 0.9949 0.7777; 0.7568 0.2491 0.0258", "O": "0.1584 0.1306 0.1374; 0.0857 0.1090 0.3762; 0.1655 0.1135 0.6122; 0.0832 0.0888 0.8687; 0.1014 0.3741 0.1464; 0.1603 0.3791 0.3944; 0.1043 0.3645 0.6490; 0.1402 0.3714 0.8982; 0.1641 0.6139 0.1355; 0.0904 0.6198 0.3773; 0.1667 0.6084 0.6208; 0.0892 0.6360 0.8851; 0.0986 0.8723 0.1047; 0.1504 0.8660 0.3887; 0.1058 0.8747 0.6724; 0.4100 0.1482 0.1264; 0.3421 0.1300 0.3821; 0.4105 0.1288 0.6418; 0.3279 0.1589 0.8778; 0.3538 0.4002 0.1643; 0.4140 0.3615 0.4162; 0.3557 0.3813 0.6562; 0.3915 0.3947 0.9062; 0.4171 0.6531 0.1125; 0.3424 0.6200 0.3714; 0.4157 0.6379 0.6244; 0.3283 0.6491 0.8701; 0.3515 0.8891 0.1477; 0.4003 0.8696 0.3977; 0.3521 0.8785 0.6388; 0.3737 0.8929 0.8949; 0.6590 0.1081 0.1251; 0.5878 0.1074 0.3769; 0.6678 0.1009 0.6216; 0.5770 0.1047 0.8728; 0.6059 0.3631 0.1504; 0.6562 0.3654 0.3985; 0.6042 0.3590 0.6519; 0.6388 0.3613 0.9033; 0.6625 0.6068 0.1254; 0.5940 0.6080 0.3756; 0.6708 0.6009 0.6211; 0.5772 0.6034 0.8706; 0.6006 0.8663 0.1470; 0.6482 0.8650 0.3974; 0.6019 0.8608 0.6490; 0.6355 0.8637 0.8993; 0.9102 0.1252 0.1161; 0.8383 0.1394 0.3728; 0.9194 0.1402 0.6253; 0.8261 0.1489 0.8650; 0.8546 0.3730 0.1473; 0.9063 0.3791 0.3945; 0.8560 0.3809 0.6508; 0.8931 0.3850 0.8993; 0.9096 0.6327 0.1274; 0.8432 0.6389 0.3739; 0.9162 0.6408 0.6217; 0.8299 0.6419 0.8732; 0.8466 0.8688 0.1590; 0.9018 0.8817 0.4002; 0.8500 0.8833 0.6495; 0.8943 0.8907 0.9044"}}, "run_times": ["tighter r²SCAN+rVV10 relaxations of the phases in our DFT code, 12 runs (95 atoms): 45 to 210 s each on 8 vCPUs (AMD EPYC 9755).", "one route's r²SCAN+rVV10 relaxations and elastic bands in our DFT code, with starts and steps from PET-MAD, 3 runs (95 atoms): 887 to 2,004 s each on 8 vCPUs (AMD EPYC 9755).", "a search for paths with PET-MAD, and its r²SCAN+rVV10 saddles in our DFT code, 2 runs (95 atoms): 751 to 1,168 s each on 16 vCPUs (AMD EPYC 9755, Intel Xeon 6975P-C).", "r²SCAN+rVV10 single points in our DFT code, with a search for lower electronic states and Bader charges (95 atoms): 1,790 s on 8 vCPUs (AMD EPYC 9755).", "the phases, bands and saddle relaxed again in r²SCAN, in our DFT code, with steps from PET-MAD (95 atoms): 1,825 s on 8 vCPUs (AMD EPYC 9755).", "tighter r²SCAN relaxations of the phases in our DFT code (95 atoms): 240 s on 8 vCPUs (AMD EPYC 9755).", "r²SCAN single points in our DFT code, with a search for lower electronic states (95 atoms): 761 s on 8 vCPUs (AMD EPYC 9755).", "the phases, bands and saddle relaxed again in PBEsol, in our DFT code, with steps from PET-MAD (95 atoms): 1,013 s on 8 vCPUs (AMD EPYC 9755).", "tighter PBEsol relaxations of the phases in our DFT code (95 atoms): 170 s on 8 vCPUs (AMD EPYC 9755).", "PBEsol single points in our DFT code, with a search for lower electronic states (95 atoms): 165 s on 8 vCPUs (AMD EPYC 9755).", "the phases, bands and saddle relaxed again in LDA, in our DFT code, with steps from PET-MAD (95 atoms): 1,217 s on 8 vCPUs (AMD EPYC 9755).", "tighter LDA relaxations of the phases in our DFT code (95 atoms): 126 s on 8 vCPUs (AMD EPYC 9755).", "LDA single points in our DFT code, with a search for lower electronic states (95 atoms): 139 s on 8 vCPUs (AMD EPYC 9755).", "HSE06 single points in our DFT code, with a search for lower electronic states, 2 runs (95 atoms): 14 to 60 s each on one H100.", "r²SCAN+rVV10 single points in our DFT code, with a search for lower electronic states and Berry phases (95 atoms): 1,875 s on 8 vCPUs (AMD EPYC 9755).", "r²SCAN single points in our DFT code, with a search for lower electronic states and Berry phases (95 atoms): 1,444 s on 8 vCPUs (AMD EPYC 9755).", "PBEsol single points in our DFT code, with a search for lower electronic states and Berry phases (95 atoms): 422 s on 8 vCPUs (AMD EPYC 9755).", "LDA single points in our DFT code, with a search for lower electronic states and Berry phases (95 atoms): 443 s on 8 vCPUs (AMD EPYC 9755).", "r²SCAN+rVV10 single points in our DFT code, with a search for lower electronic states, 2 runs (95 atoms): 230 to 264 s each on 8 vCPUs (AMD EPYC 9755)."]}